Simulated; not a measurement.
{"formula": "YPdGa2Al", "space_group": "I-4m2", "property": "relaxed structure and formation energy", "method": {"name": "r²SCAN", "program": "dft", "known_error": "On alloys and other crystals with few anions or none in our tests, it missed measured formation enthalpies by 0.05 eV per atom and volumes by 1.5% on average. Its competing phases and elements may have used any of our builds. Put on one zero, their energies agreed within 0.13 meV per atom in nine of ten, but about one magnetic run in fifty ended in another state."}, "notes": ["A learned potential took the relaxation's first steps, and DFT finished it. No distortion of lower symmetry was looked for, except any that an order of spins or orbitals brings, so the crystal may be unstable against one.", "The hull is built from a list of measured and predicted phases of these elements, in the same method. Most of those were relaxed by a learned potential and then loosely by DFT, which in a few left the potential's cell as it was.", "In our tests the cohesive energies of 22 transition metals missed by 0.4 eV per atom on average, and a compound carries its elements' errors in proportion.", "The states at the Fermi level are averaged over about 0.1 eV.", "Our list of phases has no other structure of this formula, so none was compared."], "values": {"formation_energy_eV_per_atom": -0.757, "energy_above_hull_meV_per_atom": 77, "cohesive_energy_eV_per_atom": 4.26, "band_gap_eV": 0.0, "states_at_fermi_level_per_eV_per_atom": 0.41, "unenhanced_sommerfeld_coefficient_mJ_per_K2_per_mol_of_atoms": 0.96, "density_g_per_cm3": 6.63, "volume_Å3_per_atom": 18.11, "magnetic_order": "none", "dimensions_of_bonding": 3, "is_polar": false, "nearest_neighbours_Å": {"Ga–Ga": 2.42, "Ga–Al": 2.55, "Pd–Ga": 2.55, "Y–Ga": 3.1}, "neighbours": {"Y": "8 Ga at 3.10 Å, 4 Pd at 3.43 Å and 4 Al at 3.43 Å", "Pd": "4 Ga at 2.55 Å, 4 Al at 2.86 Å and 4 Y at 3.43 Å [distorted cuboctahedron]", "Ga": "1 Ga at 2.42 Å, 2 Pd at 2.55 Å, 2 Al at 2.55 Å and 4 Y at 3.10 Å", "Al": "4 Ga at 2.55 Å, 4 Pd at 2.86 Å and 4 Y at 3.43 Å [distorted cuboctahedron]"}, "lowest_mixture_of_other_formulas": [{"formula": "YGa2", "space_group": "P6/mmm", "share_of_atoms": 0.6, "formation_energy_eV_per_atom": -0.773, "structure_is_from": "the Materials Project"}, {"formula": "PdAl", "space_group": "P2_13", "share_of_atoms": 0.4, "formation_energy_eV_per_atom": -0.926, "structure_is_from": "the Materials Project"}], "energy_above_that_mixture_meV_per_atom": 77}, "structure": {"cell": {"a": 4.04, "c": 11.096}, "sites": [["Y", "2a", 0, 0, 0], ["Pd", "2c", 0, 0.5, 0.25], ["Ga", "4e", 0, 0, 0.3907], ["Al", "2d", 0, 0.5, 0.75]], "relaxed_in": "r²SCAN", "before_relaxation": {"source": "a calculated one from the Alexandria database", "space_group": "I-4m2", "cell": {"a": 4.062, "c": 11.199}, "sites": [["Y", "2a", 0, 0, 0], ["Pd", "2c", 0, 0.5, 0.25], ["Ga", "4e", 0, 0, 0.3909], ["Al", "2d", 0, 0.5, 0.75]]}}, "notes_on_the_results": {"notes": ["The formation energy is relative to hcp Y (ferromagnetic in r²SCAN, unlike the real metal; the moments lower that metal by about 40 meV per Y atom), fcc Pd (ferromagnetic in r²SCAN, unlike the real metal; the moments lower that metal by about 10 meV per Pd atom), α-Ga and fcc Al.", "No lower state came from starting with parallel or opposed spins."]}, "run_times": {"relaxation_and_ground_state": ["The learned potential PET-MAD, first guess at the structure, which DFT may not use (5 atoms): 13 s on 4 vCPUs (Intel Xeon).", "r²SCAN single point, 10 runs: from 5 s (5 atoms, 392 k-points, light settings) to 25 s (10 atoms, 200 k-points, spin-polarised, light settings) on 4 vCPUs (AMD EPYC), summing to 1.9 min.", "r²SCAN single point (10 atoms, 288 k-points, spin-polarised, light settings): 15 s on 16 vCPUs (AMD EPYC).", "r²SCAN relaxation (5 atoms, 400 k-points, 4 steps): 15 s on 4 vCPUs (AMD EPYC).", "r²SCAN single point with band energies (5 atoms, 512 k-points, bands at 210 k-points): 16 s on 4 vCPUs (AMD EPYC).", "Together these used 15 vCPU-minutes."]}}